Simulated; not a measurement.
{"formula": "NiSe2", "space_group": "Pa-3", "property": "relaxed structure and ground state", "method": {"name": "r²SCAN+rVV10", "program": "dft", "in_general": "The crystal is relaxed with density functional theory in a plane-wave PAW code, using r²SCAN+rVV10, with spin. That is r²SCAN, a meta-GGA functional, with the nonlocal rVV10 term for dispersion forces. DFT starts from a learned potential's guess (PET-MAD or PET-OMat) where that lies near the starting structure, and from the starting structure too where the guess goes far. A few collinear magnetic orders are tried wherever a moment survives, and the relaxation keeps the starting symmetry unless such an order lowers it. All this is at 0 K, for perfectly ordered crystals, without zero-point energy, spin–orbit coupling or a Hubbard U.", "caveats": ["In our tests, without rVV10, r²SCAN made most magnetic metals' net moments too large, a few by over half. A weak moment can be several times too large, and even a large one may not be real.", "The ground state's runs didn't search the filling of the open d or f shell, so a state of lower energy, perhaps with a gap, may have been missed."]}, "notes": ["In our tests, without rVV10, r²SCAN made most magnetic metals' net moments too large, a few by over half. A weak moment can be several times too large, and even a large one may not be real."], "values": {"volume_Å3_per_atom": 17.93, "density_g_per_cm3": 6.69, "formation_energy_eV_per_atom": -0.346, "cohesive_energy_eV_per_atom": 3.78, "band_gap_eV": 0.0, "magnetic_order": "antiferromagnetic", "net_spin_moment_μB_per_formula_unit": 0.0, "largest_atomic_spin_moment_μB": 1.19}, "structure": {"cell": {"a": 5.992}, "sites": [["Ni", "4a", 0, 0, 0], ["Se", "8c", 0.3848, 0.3848, 0.3848]], "relaxed_in": "r²SCAN+rVV10", "starting_structure": "a measured one from the Crystallography Open Database", "before_relaxation": {"space_group": "Pa-3", "cell": {"a": 5.961}, "sites": [["Ni", "4a", 0, 0, 0], ["Se", "8c", 0.38, 0.38, 0.38]]}}, "measured": ["Measured at an unlisted temperature: a = 5.961 Å (Adachi et al., Journal of the Physical Society of Japan 26, 631, 1969; COD 1537617). The relaxed volume is 1.6% larger. In the measured cell, the relaxed fractional coordinates put every atom within 0.05 Å of its measured place. One Se atom's nearest Se in the measured crystal lies at 2.48 Å, and in the relaxed one those two lie 2.39 Å apart. Either the calculation or the measurement may be at fault, since published coordinates are often much less sure than the cell."], "notes_on_the_results": {"notes": ["Relaxed NiSe₂: space group Pa-3, 12 atoms in the primitive cell, 17.93 Å³ per atom, 6.69 g/cm³", "Neighbours: Ni has 6 Se at 2.50 Å [NiSe₆ octahedron, angles 86 to 94°]. Se has 1 Se at 2.39 Å and 3 Ni at 2.50 Å.", "Formation energy: −0.346 eV per atom, from ferromagnetic fcc Ni (space group Fm-3m) and trigonal Se (space group P3_121).", "Magnetism: antiferromagnetic, with no net moment. Spins are opposed in 2/3 of the Ni–Ni pairs at 4.24 Å and in none at 5.99 Å. The spins form alternating (100) layers, 3.0 Å apart. The moments within atomic spheres, whose radii are about 0.4 of each atom's shortest bond and so grow with it, are Ni ±1.19, Se ±0.05 μB.", "This is the lowest state found from eight collinear starts. On the structure relaxed from parallel spins, rougher runs with fewer k-points give the states these energies in meV per Ni, by the share of Ni–Ni pairs that are opposed: this order (2/3 at 4.25 Å and none at 6.01 Å), −122; 2/3 at 4.25 Å and 1/3 at 6.01 Å, −121; half at 4.25 Å and all at 6.01 Å, −103; half at 4.25 Å and 2/3 at 6.01 Å, −103; parallel, 0. With each relaxed and with the full k-points, this state lies 125 meV per Ni below parallel spins. The list leaves out further states, from −88 up.", "This order strains the crystal by up to 0.4%, which is averaged out in the structure above.", "Band gap (r²SCAN+rVV10): none, as the valence and conduction bands overlap, by at least 0.20 eV. The density of states at the Fermi level, averaged over about 0.1 eV, is 0.18 per eV per atom."]}, "run_times": {"this_calculation": ["r²SCAN+rVV10 single point, 3 runs (12 atoms): from 14 s (250 k-points, light settings) to 6.2 min (250 k-points, spin-polarised, light settings) on 4 vCPUs, summing to 7.0 min.", "r²SCAN+rVV10 single point, 12 runs (spin-polarised): from 16 s to 78 s (both of those: 12 atoms, 250 k-points, light settings) on 16 vCPUs, summing to 7.6 min.", "r²SCAN+rVV10 relaxation, 3 runs (12 atoms, 250 k-points, spin-polarised): from 58 s (6 steps) to 3.1 min (10 steps) on 16 vCPUs (AMD EPYC), summing to 6.1 min.", "r²SCAN+rVV10 single point with band energies, 3 runs (12 atoms, 392 k-points, spin-polarised): from 70 s (bands at 50 k-points) to 93 s (bands at 329 k-points) on 16 vCPUs (AMD EPYC), summing to 4.1 min.", "Together these used 5.2 vCPU-hours."]}}